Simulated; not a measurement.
{"formula": "Rb2NbNiS4", "space_group": "Fddd", "property": "band gap", "method": {"name": "HSE06, without phonons or spin–orbit coupling", "program": "dft", "known_error": "In our tests on 44 magnetic insulators of 3d metals, HSE06 missed the measured gap, mostly an edge of absorption, by 0.7 eV on average, and was usually too wide."}, "notes": ["Whether the gap is direct is judged in the zone of the magnetic cell, which is twice as large as the crystal's primitive cell and folds its bands.", "HSE06 can open a false gap in a magnetic chalcogenide, pnictide or intermetallic compound of V, Cr, Fe, Co or Ni that is really a metal, or make a real gap far too wide: in one of our tests three times the measured one.", "Excitations within a partly filled d shell can absorb light far below this gap.", "The remaining notes are on the crystal's structure and ground state.", "r²SCAN's large moments can open a gap in a chalcogenide or pnictide of Fe, Co or Ni that is really a metal, as FeSe is, though a real gap may also be over twice as wide.", "r²SCAN+rVV10 can choose the wrong magnetic order, or give one to a crystal that really has none."], "caution": "The crystal's structure or ground state is in some doubt; see the notes after the results.", "structure": {"origin_choice": 2, "cell": {"a": 5.549, "b": 13.234, "c": 23.719}, "sites": [["Rb", "16g", 0.125, 0.125, 0.4475], ["Ni", "8a", 0.125, 0.125, 0.125], ["Nb", "8b", 0.125, 0.125, 0.625], ["S", "32h", 0.1227, 0.2783, 0.3207]], "relaxed_in": "r²SCAN+rVV10", "starting_structure": "a calculated one, made by putting other elements into a structure from the Materials Project or the Crystallography Open Database and relaxing it with the learned potential PET-OMat"}, "values": {"band_gap_eV": 2.67, "gap_type": "direct", "least_direct_gap_eV": 2.67, "sizes_of_the_largest_moments_within_atomic_spheres_μB": {"Ni": 0.93}}, "ground_state": {"method": "r²SCAN+rVV10", "program": "dft", "energy_above_hull_meV_per_atom": 27, "band_gap_eV": 0.68, "magnetic_order": "antiferromagnetic"}, "notes_on_the_results": {"notes": ["The remaining notes are on the crystal's structure and ground state.", "In its magnetic order, a distortion strains the crystal by up to 0.3% and shifts atoms by up to 0.05 Å, which is averaged out in the structure that is given."]}, "run_times": {"this_property": ["HSE06 single point with band energies (32 atoms, 8 k-points, bands at 5 k-points, spin-polarised): 2.5 min on 32 vCPUs (Intel Xeon)."]}}